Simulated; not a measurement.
{"formula": "Ba3CaSn3", "space_group": "Cmcm", "property": "Mössbauer parameters", "of": {"nucleus": "119Sn"}, "method": {"name": "r²SCAN", "program": "dft", "known_error": "In our tests its isomer shifts missed 27 measured ones by 0.12 mm/s on average, and its splittings were typically a quarter off, and too large for tin(II)."}, "notes": ["The parameters are for atoms at rest. Velocities are for the γ ray of 23.87 keV. The splitting has the sign of eQVzz, for the excited level's tabulated quadrupole moment Q of −132 mb (Stone, IAEA, INDC(NDS)-0833, 2021). A site's number counts its element's sites in the structure's order.", "The isomer shift is against CaSnO₃ or SnO₂, from the density at the nucleus by a straight line that is fitted to the measured shifts of 27 sites. How well it ranks similar crystals hasn't been tested.", "Spin–orbit coupling is left out, which can move the gradients at and beside Sn. In our tests it moved some heavy elements' by next to nothing, and Bi's in Bi₂Se₃ by over half."], "values": {"sites": {"Sn1": {"isomer_shift_mm_per_s": 2.01, "quadrupole_splitting_mm_per_s": 2.02, "Vzz_1e21_V_per_m2": -23.3, "asymmetry": 0.52, "Vzz_axis": "along a"}, "Sn2": {"isomer_shift_mm_per_s": 1.97, "quadrupole_splitting_mm_per_s": -1.64, "Vzz_1e21_V_per_m2": 19.7, "asymmetry": 0.15, "Vzz_axis": "towards a neighbouring Sn"}}, "mean_isomer_shift_mm_per_s": 1.99}, "structure": {"cell": {"a": 5.246, "b": 12.536, "c": 16.811}, "sites": [["Ba", "4c", 0, 0.0245, 0.25], ["Ba", "8f", 0, 0.293, 0.1103], ["Ca", "4a", 0, 0, 0], ["Sn", "4c", 0, 0.727, 0.25], ["Sn", "8f", 0, 0.4074, 0.5992]], "relaxed_in": "r²SCAN", "starting_structure": "a calculated one from the Alexandria database"}, "ground_state": {"method": "r²SCAN", "program": "dft", "energy_above_hull_meV_per_atom": 63, "magnetic_order": "none"}, "notes_on_the_results": {"notes": ["By Löwdin's projections, Sn1's valence shell holds 1.39 s and 2.96 p electrons, of which the p orbital along the axis of Vzz holds 1.19 electrons, and the two across it 0.88 each on average; Sn2's valence shell holds 1.43 s and 3.20 p electrons, of which the p orbital along the axis of Vzz holds 0.84 electrons, and the two across it 1.18 each on average. These counts move charge from anions to cations, so they compare only between sites with like neighbours, and to about 0.03 electron. In our tests such counts followed large changes of a gradient, but not always those of about 10%. In a few test crystals an s electron was worth about +3.6 mm/s of shift, and a p electron −0.4."]}, "run_times": {"this_property": ["r²SCAN single point with electric field gradients, 2 runs (14 atoms): 17 s (160 k-points) and 33 s (384 k-points) on 16 vCPUs (AMD EPYC).", "r²SCAN single point (14 atoms, 160 k-points): 19 s on 16 vCPUs (AMD EPYC).", "Together these used 18 vCPU-minutes."]}}